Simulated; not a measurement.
{"formula": "Ti2CoNi", "space_group": "P4/mmm", "property": "orbital make-up of the electronic states", "method": {"name": "r²SCAN, with Löwdin's projections of the states", "program": "our DFT code", "known_error": "In our tests on 61 crystals, our DFT code and VASP agreed within 0.05 eV on a centre and 1 point on a share nine times in ten, but another choice of orbitals often changes a share by 10 to 60% of itself, and typically moves a centre by 0.1 eV, or by 0.3 for an early metal's d and 0.7 for a metal's p."}, "notes": ["Our DFT code projects the states on free atoms' orbitals, made orthogonal by Löwdin's method, and our own script averages over energy, so counts and shares are approximate.", "A shell's centre is the mean energy of the middle 80% of its filled states, over all its element's atoms, and its marks are the means around their 10% and 90% points. Its count includes its share of the bonds, so a formally empty shell has one too.", "Energies are from the Fermi level, and states are counted down to −12 eV, or −17 for Ti 3d. A shell may have gaps between its marks, so its centre is a mean and needn't be a level. Weight in a distant band can pull a mark far out, and the centre too.", "Densities of states are of both spins, and are converged to about 5%, except beside narrow peaks and in dips. Those at the Fermi level are averaged over about 0.1 eV, so beside a steep edge they take in its tail.", "The rest of the states lies in shells that aren't named, such as most elements' outer s, or in no orbital, as between the atoms. Most metals' empty p shells aren't projected on, so their neighbours' counts and shares take in part of that weight.", "The remaining notes are on the crystal's structure and ground state.", "r²SCAN puts the magnetic metals Cr, Fe and Co too low in energy beside many of their compounds, so one that has been made can seem unstable, most of all where that element is among its competing phases.", "r²SCAN can give a metal moments that are too large, or that the real one lacks, and can choose the wrong order."], "caution": "The crystal's structure or ground state is in some doubt; see the notes after the results.", "structure": {"cell": {"a": 4.238, "c": 2.977}, "sites": [["Ti", "2e", 0, 0.5, 0.5], ["Co", "1a", 0, 0, 0], ["Ni", "1c", 0.5, 0.5, 0]], "relaxed_in": "r²SCAN", "starting_structure": "a calculated one from the Alexandria database"}, "values": {"filled_shells": {"Ti 3d": {"electrons_per_atom": 2.9, "centre_eV": -2.29, "lower_mark_eV": -4.2, "upper_mark_eV": -0.4}, "Co 3d": {"electrons_per_atom": 7.8, "centre_eV": -2.65, "lower_mark_eV": -4.1, "upper_mark_eV": -1.4}, "Ni 3d": {"electrons_per_atom": 8.8, "centre_eV": -2.6, "lower_mark_eV": -3.6, "upper_mark_eV": -1.3}}, "states_at_the_fermi_level_per_eV_per_atom": 0.81, "mean_states_per_eV_per_atom_in_ranges_from_the_fermi_level": {"−1.5 to 0 eV": 0.7, "−0.3 to 0 eV": 0.68, "0 to 0.3 eV": 1.18, "0 to 1.5 eV": 1.3}, "shares_at_the_fermi_level_percent": {"Ti 3d": 62, "Ni 3d": 18, "Co 3d": 7, "the rest": 13}, "states_at_the_fermi_level_per_eV_per_atom_of_its_element": {"Ti 3d": 0.99, "Co 3d": 0.21, "Ni 3d": 0.59}}, "ground_state": {"method": "r²SCAN", "program": "our DFT code", "energy_above_hull_meV_per_atom": 47, "magnetic_order": "antiferromagnetic"}, "notes_on_the_results": {"notes": ["Within 1.5 eV of the Fermi level the density of states, per eV and atom and averaged over about 0.1 eV, is highest (2.00) at +1.40 eV. Within 1.5 eV of the Fermi level it is lowest (0.39) at −1.15 eV.", "The remaining notes are on the crystal's structure and ground state.", "Another structure of this formula, one from the Materials Project in space group P4/mmm too but with its atoms arranged differently, lies 8 meV per atom below the crystal."]}, "run_times": {"this_property": ["Our DFT code, r²SCAN single point with density of states (8 atoms, 540 k-points, 2,816-point k-mesh for the density of states, spin-polarised): 67 s on 16 vCPUs (Intel Xeon)."]}}